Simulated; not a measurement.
{"formula": "BaAg6Sn2", "space_group": "P4/mmm", "property": "Mössbauer parameters", "of": {"nucleus": "119Sn"}, "method": {"name": "r²SCAN", "program": "dft", "known_error": "In our tests its isomer shifts missed 27 measured ones by 0.12 mm/s on average, and its splittings were typically a quarter off, and too large for tin(II)."}, "notes": ["The parameters are for atoms at rest. Velocities are for the γ ray of 23.87 keV. The splitting has the sign of eQVzz, for the excited level's tabulated quadrupole moment Q of −132 mb (Stone, IAEA, INDC(NDS)-0833, 2021).", "The isomer shift is against CaSnO₃ or SnO₂, from the density at the nucleus by a straight line that is fitted to the measured shifts of 27 sites. How well it ranks similar crystals hasn't been tested.", "Spin–orbit coupling is left out, which can move the gradients at and beside Sn. In our tests it moved some heavy elements' by next to nothing, and Bi's in Bi₂Se₃ by over half."], "values": {"sites": {"Sn": {"isomer_shift_mm_per_s": 1.95, "quadrupole_splitting_mm_per_s": -0.97, "Vzz_1e21_V_per_m2": 11.7, "asymmetry": 0, "Vzz_axis": "along c (along its bonds to Ag and Sn)"}}}, "structure": {"cell": {"a": 4.802, "c": 8.921}, "sites": [["Ba", "1a", 0, 0, 0], ["Ag", "1b", 0, 0, 0.5], ["Ag", "1d", 0.5, 0.5, 0.5], ["Ag", "4i", 0, 0.5, 0.3268], ["Sn", "2h", 0.5, 0.5, 0.1637]], "relaxed_in": "r²SCAN", "starting_structure": "a calculated one from the Alexandria database"}, "ground_state": {"method": "r²SCAN", "program": "dft", "energy_above_hull_meV_per_atom": 34, "magnetic_order": "none"}, "notes_on_the_results": {"notes": ["By Löwdin's projections, Sn's valence shell holds 1.47 s and 3.16 p electrons, of which the p orbital along the axis of Vzz holds 0.91 electrons, and the two across it 1.12 each on average. These counts move charge from anions to cations, so they compare only between sites with like neighbours, and to about 0.03 electron. In our tests such counts followed large changes of a gradient, but not always those of about 10%. In a few test crystals an s electron was worth about +3.6 mm/s of shift, and a p electron −0.4."]}, "run_times": {"this_property": ["r²SCAN single point with electric field gradients (9 atoms, 1,960 k-points): 19 s on 16 vCPUs (AMD EPYC).", "r²SCAN single point with electric field gradients (9 atoms, 968 k-points): 35 s on 4 vCPUs (AMD EPYC).", "r²SCAN single point (9 atoms, 400 k-points): 27 s on 4 vCPUs (AMD EPYC).", "Together these used 9.2 vCPU-minutes."]}}